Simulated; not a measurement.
{"formula": "C8H24F6N7NiP", "space_group": "P-1", "property": "band gap", "method": {"name": "HSE06, without phonons or spin–orbit coupling", "program": "dft", "known_error": "In our tests on 44 magnetic insulators of 3d metals, HSE06 missed the measured gap, mostly an edge of absorption, by 0.7 eV on average, and was usually too wide."}, "notes": ["Whether the gap is direct is judged in the zone of the magnetic cell, which is twice as large as the crystal's primitive cell and folds its bands.", "Excitations within a partly filled d shell can absorb light far below this gap.", "The remaining notes are on the crystal's structure and ground state.", "r²SCAN makes azides too stable beside N₂. So an azide can seem stable though the real one would release energy by giving off N₂.", "r²SCAN+rVV10 can choose the wrong magnetic order, or give one to a crystal that really has none."], "values": {"band_gap_eV": 4.75, "gap_type": "indirect, but nearly direct", "least_direct_gap_eV": 4.77}, "structure": {"cell": {"a": 6.262, "b": 8.582, "c": 8.578, "alpha": 115.95, "beta": 91.28, "gamma": 109.91}, "sites": [["Ni", "1a", 0, 0, 0], ["C", "2i", 0.1098, 0.3744, 0.3381], ["C", "2i", 0.1371, 0.3829, 0.0626], ["C", "2i", 0.1651, 0.2784, 0.8741], ["C", "2i", 0.4436, 0.3586, 0.2165], ["P", "1f", 0.5, 0, 0.5], ["N", "1d", 0.5, 0, 0], ["N", "2i", 0.0232, 0.0757, 0.8008], ["N", "2i", 0.1915, 0.302, 0.1715], ["N", "2i", 0.298, 0.9407, 0.9579], ["H", "2i", 0.0437, 0.6334, 0.9379], ["H", "2i", 0.0781, 0.6734, 0.6908], ["H", "2i", 0.1405, 0.9521, 0.2517], ["H", "2i", 0.0892, 0.0005, 0.7012], ["H", "2i", 0.1156, 0.3357, 0.7941], ["H", "2i", 0.158, 0.3207, 0.4216], ["H", "2i", 0.1897, 0.5286, 0.4093], ["H", "2i", 0.2461, 0.534, 0.1226], ["H", "2i", 0.3449, 0.2953, 0.8692], ["H", "2i", 0.479, 0.2871, 0.2862], ["H", "2i", 0.5278, 0.5111, 0.3021], ["H", "2i", 0.4842, 0.6803, 0.9026], ["F", "2i", 0.2426, 0.8658, 0.4958], ["F", "2i", 0.4024, 0.1557, 0.5103], ["F", "2i", 0.4426, 0.9017, 0.2861]], "relaxed_in": "r²SCAN+rVV10", "starting_structure": "a measured one from the Crystallography Open Database"}, "ground_state": {"method": "r²SCAN+rVV10", "program": "dft", "energy_above_hull_meV_per_atom": 182, "band_gap_eV": 2.6, "magnetic_order": "antiferromagnetic"}, "notes_on_the_results": {"notes": ["The remaining notes are on the crystal's structure and ground state.", "Its volume ends 10% smaller than in the measured structure from which it began. The calculation leaves out thermal and zero-point expansion."]}, "run_times": {"this_property": ["HSE06 single point with band energies (94 atoms, 12 k-points, bands at 7 k-points, spin-polarised): 2.5 min on 32 vCPUs (AMD EPYC)."]}}